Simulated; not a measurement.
{"formula": "La2Pd2Bi", "space_group": "P4/mbm", "property": "surface energy and work function", "of": {"face": "(1 1 0)", "terminations": ["La, with 2 Bi at 0.77 Å beneath it as cut", "Pd, with La2Pd2 at 1.36 Å beneath it as cut"]}, "method": {"name": "r²SCAN+rVV10 on a slab", "program": "dft", "known_error": "In our r²SCAN tests, work functions were 0.2 eV too low on average and up to 0.7 (37 faces of 16 crystals), and five elements' mean surface energies within 21% of measurement; compounds' are untested."}, "notes": ["The surface stress is rough: in our test on one face of a metal, it went from 0.8 to 1.9 N/m with the mesh and the thickness.", "The cut breaks 13.2 La–Pd (2.99 to 3.17 Å), 8.8 La–Bi (3.53 Å), 8.8 Pd–Bi (3.10 Å) and 2.2 La–La (3.99 Å) bonds per nm², for the two new faces together.", "The slab's two sides differ, so its energy and stress are their means, and any pair of numbers is in the order of the terminations.", "The slab is bare and stoichiometric. A learned potential (PET-OMat) chose its cut and starting positions, from which r²SCAN+rVV10 relaxed it, with its middle held. A reconstruction may have been missed, and no other thickness was tried.", "The values leave out spin–orbit coupling."], "values": {"mean_surface_energy_J_per_m2": 1.14, "work_function_eV": [3.02, 3.85], "mean_tensile_surface_stress_averaged_over_directions_N_per_m": 1.2, "outer_atoms_move_out_from_slab_middle_A": [{"La": -0.2}, {"Pd": -0.12}]}, "structure": {"cell": {"a": 7.814, "c": 4.105}, "sites": [["La", "4g", 0.1805, 0.6805, 0], ["Pd", "4h", 0.377, 0.877, 0.5], ["Bi", "2b", 0, 0, 0.5]], "relaxed_in": "r²SCAN+rVV10", "starting_structure": "a calculated one from the Alexandria database", "slab": {"atoms": 30, "thickness_A": 16.6, "surface_cell": {"a": 4.1, "b": 11.05, "gamma": 90.0}}}, "ground_state": {"method": "r²SCAN+rVV10", "program": "dft", "energy_above_hull_meV_per_atom": 61, "magnetic_order": "none"}, "notes_on_the_results": {"notes": ["Another cut of this face gives 1.13 J/m²."]}, "run_times": {"this_property": ["The learned potential PET-OMat, first guess at the structure, which DFT may not use (10 atoms): 9 s on 4 vCPUs (Intel Xeon).", "The learned potential PET-OMat, screening and relaxations of candidate slabs, 3 runs (at most 112 atoms): from 23 s (1 face) to 2.5 min (11 faces) on 16 vCPUs, summing to 3.9 min.", "r²SCAN+rVV10 relaxation in a fixed cell, 5 runs (cell with vacuum): from 60 s (20 atoms, 45 k-points, 5 steps) to 2.6 min (60 atoms, 20 k-points, 6 steps) on 16 vCPUs (Intel Xeon), summing to 9.1 min.", "r²SCAN+rVV10 single point, 10 runs: from 27 s (10 atoms, 840 k-points) to 2.1 min (60 atoms, 35 k-points, cell with vacuum) on 16 vCPUs, summing to 9.2 min.", "Together these used 5.9 vCPU-hours.", "These runs were for 5 cuts of its faces together."]}}